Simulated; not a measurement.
{"material": "amorphous Si₇₆Al₂₄ oxide", "nominal_atomic_percent": {"Al": 8.33, "O": 65.28, "Si": 26.39}, "how_its_cells_were_made": "The learned potential PET-MAD-S 1.6 cooled 6 melts of about 98 atoms (starting temperature 4000 to 4500 K) at 89 to 99 K/ps, with its pressure corrected to DFT's, to 45% of their starting temperature, and then to 300 K in a few ps. VASP, in r²SCAN+rVV10 without spin, then relaxed each glass's atoms and volume at 0 K. Springs kept the hot anions from pairing. So fast a quench leaves more disorder than a real glass has, and the composition may really crystallise or unmix.", "cell": "Number 5 of 6. One cell's values scatter about the glass's.", "atoms_in_the_cell": {"Al": 8, "O": 64, "Si": 26}, "structure": {"method": "A learned potential's quench, last relaxed in r²SCAN+rVV10 by our DFT code.", "cubic_cell_side_angstrom": 10.98, "positions_angstrom": {"Al": [[10.02, 5.53, 4.07], [7.06, 9.36, 2.98], [1.44, 6.35, 6.56], [9.4, 7.39, 1.97], [5.23, 2.19, 2.61], [4.5, 5.24, 6.96], [4.53, 6.7, 10.25], [6.09, 2.91, 7.98]], "O": [[8.6, 0.75, 6.04], [10.2, 4.7, 9.49], [6.39, 2.86, 9.67], [5.5, 7.55, 5.59], [2.99, 5.74, 6.44], [1.37, 0.52, 1.74], [9.57, 3.11, 6.65], [0.9, 6.04, 8.18], [0.76, 5.57, 4.91], [1.71, 4.79, 2.38], [6.01, 7.62, 10.13], [8.12, 3.83, 0.4], [10.28, 1.13, 3.12], [0.19, 1.04, 6.51], [3.89, 1.17, 2.4], [4.61, 5.71, 0.68], [9.62, 7.43, 9.23], [9.57, 1.17, 8.51], [3.28, 8.4, 4.73], [5.44, 9.1, 3.4], [3.21, 0.12, 0.16], [10.97, 3.63, 3.85], [1.64, 3.57, 8.44], [6.01, 1.28, 7.39], [8.66, 3.19, 2.79], [2.4, 8.07, 7.37], [10.96, 3.12, 1.34], [5.5, 9.65, 7.29], [7.12, 7.57, 7.61], [2.96, 9.99, 8.83], [6.79, 5.25, 2.24], [7.6, 10.48, 8.64], [4.62, 4.05, 2.77], [0.59, 9.67, 3.4], [9.62, 9.99, 10.16], [5.17, 5.98, 8.5], [7.13, 3.99, 7.09], [7.92, 8.19, 2.18], [8.18, 1.19, 10.71], [10.39, 7.93, 0.7], [3.07, 7.48, 9.88], [2.78, 3.71, 4.53], [7.42, 9.28, 5.6], [9.83, 9.62, 5.22], [1.43, 4.84, 10.71], [7.91, 10.72, 3.62], [4.65, 6.61, 3.2], [0.81, 8.75, 9.51], [5.14, 4.76, 5.41], [2.21, 10.4, 6.16], [7.73, 5.73, 9.38], [10.19, 7.38, 3.67], [2.63, 1.99, 6.56], [9.25, 5.65, 7.27], [1.59, 1.04, 4.3], [2.49, 2.7, 0.81], [5.26, 10.95, 9.56], [6.33, 2.19, 1.32], [5.22, 2.32, 4.36], [0.9, 8.07, 5.55], [8.68, 4.98, 4.96], [4.34, 3.58, 7.76], [3.25, 1.62, 9.06], [9.35, 5.58, 2.26]], "Si": [[0.83, 4.78, 9.18], [2.35, 8.85, 5.95], [2.94, 2.73, 7.97], [10.83, 8.68, 4.43], [9.7, 1.54, 6.95], [10.19, 2.69, 2.71], [8.56, 4.4, 6.47], [6.1, 10.89, 8.18], [3.68, 0.18, 9.63], [7.22, 2.5, 10.98], [4.45, 3.72, 4.45], [4.73, 7.9, 4.18], [2.3, 8.53, 8.99], [1.48, 4.41, 3.95], [1.41, 3.88, 1.03], [2.78, 1.16, 1.29], [0.71, 0.3, 3.16], [1.66, 0.91, 5.9], [10.34, 8.52, 10.18], [9.27, 5.89, 8.87], [5.18, 5.48, 2.15], [8.43, 10.45, 5.11], [8.75, 0.22, 9.54], [6.38, 8.52, 6.55], [8.15, 4.46, 1.88], [6.6, 6.77, 8.91]]}}, "density": {"method": "The volume that VASP's r²SCAN+rVV10 gave after the learned potential's quench.", "known_error": "It was 4% from the measured density (root mean square) in 45 oxide glasses and dense films.", "g_per_cm3": 2.47}, "thermal_conductivity": {"method": "Calculated by the harmonic theory of Allen and Feldman, in r²SCAN+rVV10 without spin, by our plane-wave PAW DFT code. That relaxed the cell's atoms again at its volume, to 0.003 eV/Å, and found its force constants by perturbation theory, at 500 eV and Γ. They were interpolated to 4×4×4 wavevectors, with the long-ranged forces of the Born charges. A mode's diffusivity sums its couplings to the others by the heat flux, and we gave that sum's delta function a Gaussian's standard deviation of 1.5 meV, which is four spacings of the lower half of the modes. The modes have Bose–Einstein statistics, and the structure is frozen at every temperature. Anharmonicity, the long free paths of sound waves, any electrons' heat and a film's interfaces are left out.", "known_error": "It usually reads low, and it failed its check on films. For about 55 bulk oxide glasses at room temperature, it gave a median 0.8 of the measured value, and 0.65 to 1.1 for eight in ten. About a quarter of those were measured as diffusivities, which we multiplied by our own heat capacities. For 19 oxide and nitride films the median was 0.8 too, but that range was 0.5 to 1.6, and it predicted the changes between one laboratory's films no better than assuming none. In–Zn and In–Ga–Zn oxides read 0.45 to 0.75, and no oxide of Hf or Zr could be checked. Other temperatures are nearly unchecked, and the cold values can be much lower still, as Si₃N₄'s was at 100 K.", "at_300_k_w_per_m_k": 1.01, "along_x_y_and_z_at_300_k_w_per_m_k": [1.06, 1.0, 0.981], "by_temperature_w_per_m_k": {"100 K": 0.49, "150 K": 0.694, "200 K": 0.836, "250 K": 0.937, "300 K": 1.01, "400 K": 1.12, "500 K": 1.18, "600 K": 1.22}}, "dielectric_response": {"method": "Perturbation theory in r²SCAN+rVV10 by our DFT code, on a shifted 2×2×2 mesh, with the ions' part from the harmonic modes at Γ. One soft mode can dominate that part in a cell.", "known_error": "These weren't themselves checked against measurements. In 356 oxide cells both constants were a median 2% above those of a method in VASP, whose static constant erred by about 25% against measured oxides. That one was 1.6 to 1.8 times too high for five of nine films with much La or Zr, and only 0.4 to 0.6 of the four highest measured constants, those of Nb₂O₅, SrTa₂O₆, LaLuO₃ and a bismuth borate.", "electronic_dielectric_constant": 2.33, "static_dielectric_constant": 5.02, "mean_born_charges_e": {"Al": 2.68, "O": -1.64, "Si": 3.22}}, "run_times": ["r²SCAN+rVV10 relaxation, perturbation theory with a field and Allen–Feldman sums in our DFT code (98 atoms): 345 s on 16 vCPUs (AMD EPYC)."]}